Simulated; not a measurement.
{"formula": "ZnFe2O4", "space_group": "Fd-3m", "property": "relaxed structure and ground state", "method": {"name": "vdW-DF2", "program": "VASP 6.6.1", "in_general": "The crystal is relaxed with density functional theory in VASP, a plane-wave PAW code, using vdW-DF2, a nonlocal van der Waals functional, with spin. DFT starts from a learned potential's guess (PET-MAD or PET-OMat) where that lies near the starting structure, and from the starting structure too where the guess goes far. A few collinear magnetic orders are tried wherever a moment survives, and the relaxation keeps the starting symmetry unless such an order lowers it. All this is at 0 K, for perfectly ordered crystals, without zero-point energy, spin–orbit coupling or a Hubbard U. VASP gives the energies, forces and stresses, and our own optimiser moves the atoms and the cell, with the stress corrected for the finite cutoff.", "caveats": ["This functional's exchange is a GGA's, which makes a magnetic insulator's gap far too narrow, or closes it. In our test rev-vdW-DF2 gave NiCl₂ 1.0 eV, where HSE06 gave 4.2."]}, "notes": ["This functional's exchange is a GGA's, which makes a magnetic insulator's gap far too narrow, or closes it. In our test rev-vdW-DF2 gave NiCl₂ 1.0 eV, where HSE06 gave 4.2."], "structure": {"origin_choice": 2, "cell": {"a": 8.645}, "sites": [["Zn", "8a", 0.125, 0.125, 0.125], ["Fe", "16d", 0.5, 0.5, 0.5], ["O", "32e", 0.2611, 0.2611, 0.2611]], "relaxed_in": "vdW-DF2", "starting_structure": "a measured one from the Crystallography Open Database", "before_relaxation": {"space_group": "Fd-3m", "origin_choice": 2, "cell": {"a": 8.441}, "sites": [["Zn", "8a", 0.125, 0.125, 0.125], ["Fe", "16d", 0.5, 0.5, 0.5], ["O", "32e", 0.2605, 0.2605, 0.2605]]}}, "values": {"volume_Å3_per_atom": 11.54, "density_g_per_cm3": 4.96, "formation_energy_eV_per_atom": -1.534, "band_gap_eV": 0.33, "least_direct_gap_eV": 0.33, "magnetic_order": "antiferromagnetic", "net_spin_moment_μB_per_formula_unit": 0.0, "largest_atomic_spin_moment_μB": 3.61}, "measured": ["Measured at an unlisted temperature: a = 8.441 Å (Levy et al., Physics and Chemistry of Minerals, 2000; COD 9006893). The relaxed volume is 7.4% larger. In the measured cell, the relaxed fractional coordinates put every atom within 0.01 Å of its measured place."], "notes_on_the_results": {"notes": ["Relaxed ZnFe₂O₄: space group Fd-3m, 14 atoms in the primitive cell, 11.54 Å³ per atom, 4.96 g/cm³", "Neighbours: Zn has 4 O at 2.04 Å [ZnO₄ tetrahedron]. Fe has 6 O at 2.07 Å [FeO₆ octahedron, angles 85 to 95°]. O has 1 Zn at 2.04 Å and 3 Fe at 2.07 Å. The shortest Fe–Fe distance is 3.06 Å, Zn–Fe 3.58 Å and Zn–Zn 3.74 Å.", "Formation energy: −1.534 eV per atom, from hcp Zn (space group P6_3/mmc), ferromagnetic bcc Fe (space group Im-3m) and O₂ molecules.", "Magnetism: antiferromagnetic, with no net moment. Spins are opposed in 2/3 of the Fe–Fe pairs at 3.06 Å. The spins form (210) layers 1.0 Å apart, two up and two down. The moments within atomic spheres, whose radii are about 0.4 of each atom's shortest bond and so grow with it, are Fe ±3.61, O ±0.08 μB.", "This is the lowest state found from 14 collinear starts. On the structure to which parallel spins first relaxed, rougher runs with fewer k-points give the states these energies in meV per Fe, by the share of Fe–Fe pairs that are opposed: this order (2/3 at 3.07 Å and 1/3 at 5.31 Å), −136; 2/3 at 3.07 Å and 2/3 at 5.31 Å, −122; 1/3 at 3.07 Å and 2/3 at 5.31 Å, −91; half at 3.07 Å and half at 5.31 Å, −91; parallel, 0. With each relaxed and with the full k-points, this state lies 139 meV per Fe below parallel spins. The list leaves out the state without moments, which lies at +267. In the list, the states at −122, −91 and 0 are metals.", "Parallel spins gain 5.1 meV per Fe by a distortion that changes the crystal's symmetry, to which an opposed order led, and the comparison allows for that.", "This order strains the crystal by up to 0.6% and shifts atoms by up to 0.02 Å, which is averaged out in the structure above. Before that averaging, Fe has 6 O (4 at 2.06 and 2 at 2.09 Å).", "Band gap (vdW-DF2): 0.33 eV, direct. That is in the zone of the magnetic cell, which is twice as large as the crystal's primitive cell and folds its bands."]}, "run_times": {"this_calculation": ["VASP, vdW-DF2 single point, 16 runs (14 atoms): from 41 s (3×3×3 k-mesh, spin-polarised, light settings) to 3.1 min (7×7×7 k-mesh, spin-polarised) on 16 vCPUs, summing to 30 min.", "VASP, vdW-DF2 single point, 8 runs (28 atoms, spin-polarised): from 2.8 min to 6.0 min (both of those: 54 k-points, light settings) on 32 vCPUs, summing to 32 min.", "The learned potential PET-OMat, finite-difference Hessian to precondition DFT's relaxation, 6 runs: from 11 s to 15 s (both of those: 28 atoms) on 4 vCPUs (AMD EPYC), summing to 74 s.", "VASP, vdW-DF2 relaxation, 3 runs (14 atoms, 5×5×5 k-mesh): from 4.6 min (spin-polarised, 3 steps) to 48 min (spin-polarised, 9 steps) on 16 vCPUs, summing to 57 min.", "VASP, vdW-DF2 relaxation, 3 runs (28 atoms, spin-polarised): from 17 min (36 k-points, 4 steps) to 61 min (64 k-points, 10 steps) on 32 vCPUs (AMD EPYC), summing to 1.7 h.", "VASP, vdW-DF2 single point with band energies (28 atoms, 64 k-points, bands at 79 k-points, spin-polarised): 29 min on 32 vCPUs (AMD EPYC).", "Together these used 110 vCPU-hours."]}}